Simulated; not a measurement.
{"formula": "Sc6GaAs2Se3", "space_group": "C2/m", "property": "optical response and colour of a metal", "method": {"name": "r²SCAN", "program": "dft", "known_error": "In our tests on 21 metals, its reflectance near 633 nm missed the measured one by 4 percentage points in the median, but by 19 to 28 in copper, TiN and AuAl₂, and in an earlier test by 38 in VN."}, "notes": ["The spectrum is that of independent particles, without local fields or spin–orbit coupling. The free electrons' damping isn't calculated, but taken as 0.1 eV. The transitions between bands are smeared by 0.1 eV, and their lifetimes, which would smooth peaks and dips, are left out.", "A reflectance is a flat surface's at normal incidence, and the colour is that of its mirror reflection in daylight. They and ε are means over polarisations. The film is free-standing and has that mean ε, and the sunlight is AM1.5G. The sphere is far smaller than the wavelength, and a value for a range is a mean over photon energy.", "The lowest plasmon is taken as the first energy at which ε₁ rises through zero with an ε₂ under 2, or under 5 if that zero is sharp. The strongest peak of energy loss can lie far higher. Over 8 eV ε₁ often grazes zero, so the plasmon can be many eV wide, and another zero could have counted. Its energy hasn't been tested against measurement."], "structure": {"cell": {"a": 16.97, "b": 3.837, "c": 7.833, "beta": 103.78}, "sites": [["Sc", "4i", 0.1623, 0, 0.0877], ["Sc", "4i", 0.1705, 0, 0.5758], ["Sc", "4i", 0.4988, 0, 0.7551], ["Ga", "2a", 0, 0, 0], ["As", "4i", 0.3335, 0, 0.6661], ["Se", "2c", 0, 0, 0.5], ["Se", "4i", 0.3314, 0, 0.1684]], "relaxed_in": "r²SCAN", "starting_structure": "a calculated one from the Alexandria database"}, "values": {"unscreened_plasma_energy_of_free_electrons_eV": 3.08, "least_unscreened_plasma_energy_over_polarisations_eV": 2.85, "polarisation_of_plasmon_and_onset": "in the direction in which the crystal conducts best", "lowest_plasmon_eV": 17.72, "interband_onset_eV": null, "reflectance_percent": {"450 nm": 33, "550 nm": 33, "633 nm": 37, "650 nm": 37}, "permittivity_at_633_nm": {"ε1": 3.7, "ε2": 10}, "interband_ε2": {"0.5 eV": 19, "0.75 eV": 14, "1 eV": 15, "1.25 eV": 14, "1.5 eV": 12, "2 eV": 9.9, "3 eV": 8.5, "5 eV": 8.6}, "colour_CIELAB": {"L*": 65, "a*": 3, "b*": 2, "C*": 4}, "sunlight_absorbed_by_an_opaque_piece_percent": 58, "daylight_through_a_10_nm_film_percent": 44, "width_of_hyperbolic_range_eV": 0.0, "absorption_of_a_small_sphere_in_water_um2_per_um3": {"400 to 700 nm": 17, "700 to 1350 nm": 9.1}, "mean_interband_ε2_from_800_to_2500_nm": 14}, "ground_state": {"method": "r²SCAN", "program": "dft", "energy_above_hull_meV_per_atom": 34, "magnetic_order": "none"}, "notes_on_the_results": {"notes": ["The free electrons' plasma energy is 3.08 eV (3.2 at 44° from a, 3.2 along b and 2.8 at 30° from c). The plasmon is given for light polarised in the direction in which the crystal conducts best. That polarisation's ε₁ first rises through zero at 0.79 eV, but with an ε₂ of 16 that is too damped to count as a plasmon. The lowest zero that is sharp, or has little loss, is the plasmon at 17.72 eV.", "For light polarised in the direction in which the crystal conducts best, the ε₂ of the transitions between bands is already over 1 at 0.3 eV, the lowest energy that is looked at, so no onset is given. A clear window, in which it stays under 1 just above the plasmon, is looked for only where the plasmon lies under 5 eV.", "At 633 nm, depending on the polarisation, the reflectance runs from 35 to 40%, a contrast of 6 points by the unrounded values.", "The absorption of a small sphere of it in water has no strong, clear peak between 0.5 and 5 eV, but rises to 42 μm² per μm³ by 5 eV. The sphere's plasmon needs ε₁ near −3.5 and a small ε₂.", "From 5.49 eV to 7.02 eV, ε₁ is negative for one polarisation and positive for another, and that is the widest of several such stretches. But to count as hyperbolic it has to be larger in size than ε₂ in both, and no such range is 0.05 eV wide. Within that stretch it comes nearest at 5.74 eV, where ε is −1.0 + 8.1i along b and 0.87 + 7.1i at 34° from c."]}, "run_times": {"this_property": ["r²SCAN single point with independent-particle optics (12 atoms, 288 k-points, 144-point k-mesh for the optics, 181 bands, k·p interpolation between the k-points): 66 s on 16 vCPUs (AMD EPYC)."]}}